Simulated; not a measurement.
{"material": "amorphous Be₂Y₂O₅ on monolayer WSe₂", "family": "amorphous insulators on monolayer channels", "design": {"channel": "WSe2", "host": "Be", "guest": "Y", "share": 0.5, "nitrogen": 0}, "what": "one periodic stack of amorphous Be₂Y₂O₅ and monolayer WSe₂, with two interfaces", "formula": "Be30W12Y30H8O79Se24", "method": "A stack is periodic, with one perfect trigonal prismatic sheet of 12 formula units between the two faces of a film of the insulator. The film was melted and quenched alone by the learned potential PET-MAD, with every mass set to 25 u, and four hydrogens on each face, which extra anions balance (two H₂O in an oxide). Restraints kept it within 21 Å, the anions apart, and each hydrogen on an anion near its face. That potential, with D3's dispersion, laid the sheet on the film and set the stack's height. Then r²SCAN+rVV10 relaxed its atoms for up to about eight steps at Γ, and r²SCAN at one other k-point lined up the sheet and the film's middle by the potentials at their atoms. The insulator's edges are medians over 6 cells of the glass alone, which PET-MAD quenched and r²SCAN relaxed. They are from PBE0 with 1/ε∞ of exact exchange, in one snapshot of PET-MAD's zero-point and 300 K vibrations. The sheet is cut from the 2H crystal, as r²SCAN+rVV10 relaxes that. Its edges are the free sheet's in HSE06, each moved as spin–orbit coupling moves r²SCAN's. The code is our DFT code, but for the crystal, the spin–orbit shifts and the glass's ε∞, which are VASP's.", "check_against_measurements": {"summary": "This method failed its check, against 20 barriers for holes by photoemission on MoS₂ and WS₂ of one or more layers. A change of insulator was 1.31 eV off (root mean square), where 0.5 was allowed and predicting no change gives 1.28. The values were 1.0 eV off, and the worst, one each of TiO₂ and ZnO, 2.5 eV. Three changes of channel on silica were 0.95 eV off, against 0.57. Six conduction edges by internal photoemission were from 0.4 eV too low to 1.4 eV too high. These figures are from before hydrogen was tethered to the anions in the melt. The channel's gap, which the barrier for electrons subtracts, is unchecked, as are the density, the permittivity and the bonds.", "properties": {}}, "caveats": ["The barriers rest on the dipoles of the film's faces, which the potential and the assumed amount of hydrogen set, and the standard errors leave that out. The potential feels no long-range field, and nothing keeps a film unpolarised. So a stack's barriers are for the film's middle, between faces whose own can differ by 2 eV. An insulator that is grown on a sheet may meet it quite differently, and its screening of the sheet's gap isn't included.", "A stack has a gap if r²SCAN gives it over 0.3 eV at its one k-point. The others are averaged in, and the mean is unsound if they are the majority.", "By our own rule, a cell is partly crystallised if its cations' strongest Bragg peak is over half a perfect crystal's. Glassy ones have 0.15 to 0.4 of it, and some lie between.", "The hybrid's gaps of these glasses can miss those of real films by about 2 eV either way. Silica's is 9.9 eV against a measured 8.9 (Afanas'ev and Stesmans, 2000).", "The quick quench leaves defects in some films, such as molecules of water, or silicon with under four anions."], "this_stack": {"electron_barrier_ev": 3.227, "hole_barrier_ev": 1.587, "r2scan_gap_at_one_k_point_ev": 1.999}, "mean_of_all_stacks": {"electron_barrier_ev": 2.853, "hole_barrier_ev": 1.963, "percent_with_a_gap": 100.0}, "partly_crystallised": false, "strongest_bragg_peak_of_the_cations": 0.173, "closest_pair_across_without_hydrogen": {"atoms": "Se–O", "angstrom": 3.16}, "hydrogens_on_no_anion": 0, "oxygens_with_two_or_more_hydrogens": 1, "quench_ps": 15.3, "structure_from_learned_potential": {"lattice_angstrom": [[11.424, 0.0, 0.0], [-5.712, 9.894, 0.0], [0.0, 0.0, 24.363]], "sites_fractional": [["W", 0.1599, 0.6854, 0.0637], ["Se", 0.8271, 0.3531, 0.9948], ["Se", 0.8267, 0.353, 0.1315], ["W", 0.3268, 0.0201, 0.0632], ["Se", 0.9945, 0.6859, 0.9954], ["Se", 0.9933, 0.6858, 0.1319], ["W", 0.16, 0.1858, 0.0631], ["Se", 0.828, 0.8547, 0.9972], ["Se", 0.8275, 0.8525, 0.1305], ["W", 0.3247, 0.5171, 0.0641], ["Se", 0.9935, 0.1864, 0.9946], ["Se", 0.9941, 0.1866, 0.1319], ["W", 0.4928, 0.8525, 0.0638], ["Se", 0.1601, 0.5191, 0.9952], ["Se", 0.1587, 0.5185, 0.1321], ["W", 0.4927, 0.3521, 0.0632], ["Se", 0.1607, 0.0197, 0.9944], ["Se", 0.1609, 0.02, 0.1318], ["W", 0.6585, 0.6841, 0.0638], ["Se", 0.3262, 0.3523, 0.9948], ["Se", 0.3263, 0.3512, 0.1319], ["W", 0.8276, 0.0224, 0.0636], ["Se", 0.4903, 0.6831, 0.997], ["Se", 0.4929, 0.6856, 0.1322], ["W", 0.6601, 0.1875, 0.0631], ["Se", 0.3269, 0.8525, 0.9957], ["Se", 0.3264, 0.853, 0.1317], ["W", 0.8269, 0.5192, 0.0634], ["Se", 0.4933, 0.1862, 0.9946], ["Se", 0.4932, 0.1865, 0.1315], ["W", 0.9966, 0.8534, 0.0635], ["Se", 0.6598, 0.5191, 0.9952], ["Se", 0.6598, 0.5186, 0.1318], ["W", 0.9932, 0.3525, 0.0633], ["Se", 0.6598, 0.0194, 0.9953], ["Se", 0.6591, 0.0209, 0.1308], ["Y", 0.5348, 0.168, 0.6466], ["O", 0.4889, 0.9624, 0.4797], ["O", 0.6411, 0.8853, 0.4183], ["Y", 0.2363, 0.5677, 0.6358], ["O", 0.1351, 0.1261, 0.7456], ["O", 0.8116, 0.7835, 0.4696], ["Y", 0.7912, 0.9812, 0.6263], ["O", 0.6515, 0.5209, 0.4025], ["O", 0.4551, 0.1279, 0.3349], ["Be", 0.798, 0.2395, 0.3418], ["O", 0.9362, 0.6773, 0.6283], ["O", 0.4751, 0.3181, 0.623], ["O", 0.3138, 0.3488, 0.8333], ["O", 0.2294, 0.0233, 0.8121], ["Be", 0.0267, 0.2638, 0.5783], ["O", 0.3765, 0.4857, 0.6385], ["O", 0.2016, 0.7487, 0.6232], ["Y", 0.8628, 0.0151, 0.4663], ["O", 0.8928, 0.3363, 0.766], ["Y", 0.0261, 0.5083, 0.3497], ["Y", 0.6499, 0.1129, 0.5334], ["O", 0.2523, 0.2888, 0.4624], ["Be", 0.2707, 0.7892, 0.7283], ["Be", 0.6055, 0.1786, 0.3346], ["Be", 0.2649, 0.3864, 0.4134], ["O", 0.3363, 0.0918, 0.5155], ["Be", 0.0688, 0.7309, 0.5977], ["Be", 0.2711, 0.802, 0.3847], ["O", 0.4315, 0.9795, 0.595], ["O", 0.4351, 0.9043, 0.3784], ["O", 0.2096, 0.0794, 0.3953], ["O", 0.1346, 0.3782, 0.7058], ["Be", 0.505, 0.7821, 0.7129], ["Y", 0.6064, 0.6705, 0.431], ["O", 0.1166, 0.4086, 0.4169], ["Be", 0.7137, 0.0106, 0.7492], ["Y", 0.3734, 0.0533, 0.4314], ["O", 0.4508, 0.9218, 0.2709], ["Y", 0.5064, 0.8281, 0.8237], ["O", 0.7215, 0.326, 0.3502], ["O", 0.4093, 0.3736, 0.7233], ["O", 0.8471, 0.7278, 0.8856], ["O", 0.0601, 0.1229, 0.8505], ["O", 0.8218, 0.0949, 0.7079], ["O", 0.1008, 0.8072, 0.5426], ["Be", 0.0744, 0.772, 0.3215], ["O", 0.3841, 0.6907, 0.5729], ["O", 0.7972, 0.5885, 0.7667], ["Be", 0.8754, 0.7699, 0.6287], ["Y", 0.9983, 0.7464, 0.4593], ["O", 0.5883, 0.3405, 0.8304], ["O", 0.9964, 0.8179, 0.3614], ["Y", 0.1562, 0.0201, 0.559], ["O", 0.7198, 0.1443, 0.6186], ["Be", 0.1829, 0.6483, 0.8487], ["O", 0.7921, 0.7795, 0.5815], ["Be", 0.4839, 0.4344, 0.6643], ["Be", 0.1031, 0.0393, 0.8086], ["O", 0.191, 0.6037, 0.4876], ["Be", 0.2567, 0.9022, 0.8145], ["Y", 0.7232, 0.3732, 0.7572], ["O", 0.0219, 0.2433, 0.516], ["O", 0.2392, 0.6491, 0.3735], ["O", 0.1238, 0.064, 0.3054], ["Y", 0.312, 0.4992, 0.7712], ["O", 0.2261, 0.8793, 0.3311], ["Y", 0.9968, 0.4264, 0.5018], ["O", 0.6907, 0.7401, 0.3385], ["O", 0.7979, 0.251, 0.4696], ["Y", 0.8594, 0.9278, 0.8659], ["O", 0.3448, 0.9343, 0.6994], ["O", 0.4486, 0.6552, 0.3125], ["Be", 0.1652, 0.2638, 0.5133], ["Y", 0.7972, 0.617, 0.3359], ["Be", 0.1637, 0.1706, 0.355], ["O", 0.5617, 0.9356, 0.7391], ["O", 0.967, 0.8906, 0.7983], ["O", 0.0975, 0.3581, 0.8233], ["Be", 0.4669, 0.0069, 0.7481], ["O", 0.2306, 0.2514, 0.5659], ["Be", 0.7524, 0.715, 0.5247], ["Be", 0.0275, 0.2751, 0.3852], ["Y", 0.8982, 0.295, 0.6668], ["O", 0.6362, 0.5626, 0.6576], ["O", 0.3326, 0.6964, 0.713], ["Y", 0.1028, 0.926, 0.7143], ["O", 0.1529, 0.783, 0.7643], ["Be", 0.3538, 0.6148, 0.3598], ["O", 0.682, 0.1004, 0.3289], ["O", 0.7494, 0.3688, 0.6672], ["O", 0.3715, 0.5552, 0.4172], ["Y", 0.4774, 0.3378, 0.3532], ["Be", 0.5647, 0.6211, 0.308], ["Y", 0.7428, 0.487, 0.597], ["O", 0.9893, 0.6349, 0.2952], ["Y", 0.3059, 0.807, 0.5281], ["O", 0.7351, 0.9344, 0.2448], ["Be", 0.0046, 0.4169, 0.8102], ["O", 0.5011, 0.2743, 0.4384], ["O", 0.6118, 0.7995, 0.6665], ["O", 0.9467, 0.2939, 0.3393], ["O", 0.7467, 0.9861, 0.5381], ["O", 0.4061, 0.9445, 0.8068], ["O", 0.1859, 0.7904, 0.8678], ["Be", 0.1661, 0.2821, 0.8489], ["Be", 0.5279, 0.9173, 0.4285], ["O", 0.1992, 0.0498, 0.6458], ["O", 0.8929, 0.8593, 0.6787], ["O", 0.0526, 0.0226, 0.4849], ["O", 0.0319, 0.5465, 0.8378], ["Y", 0.4355, 0.3071, 0.5256], ["O", 0.9966, 0.1674, 0.6254], ["Y", 0.6012, 0.8839, 0.3245], ["O", 0.0361, 0.4061, 0.5936], ["Y", 0.7109, 0.7017, 0.7254], ["Be", 0.3867, 0.9682, 0.3187], ["Y", 0.2225, 0.2548, 0.6603], ["O", 0.7704, 0.9977, 0.8052], ["Y", 0.5432, 0.6574, 0.5969], ["O", 0.8736, 0.5386, 0.517], ["Be", 0.1403, 0.1282, 0.4395], ["Be", 0.3317, 0.8889, 0.6385], ["O", 0.2154, 0.8321, 0.4394], ["O", 0.0329, 0.1471, 0.3972], ["O", 0.5877, 0.5036, 0.2942], ["O", 0.5321, 0.1716, 0.7384], ["O", 0.6295, 0.3034, 0.5429], ["Be", 0.2308, 0.5626, 0.4342], ["O", 0.608, 0.5802, 0.5223], ["O", 0.9207, 0.5577, 0.4081], ["O", 0.3102, 0.6462, 0.8354], ["O", 0.5303, 0.6918, 0.7649], ["Y", 0.3864, 0.2314, 0.789], ["O", 0.2785, 0.3249, 0.3565], ["Y", 0.9821, 0.1804, 0.7688], ["Y", 0.7238, 0.3939, 0.4507], ["O", 0.6409, 0.8269, 0.8901], ["Y", 0.9659, 0.6953, 0.8205], ["Be", 0.1297, 0.9624, 0.352], ["H", 0.7159, 0.9858, 0.218], ["H", 0.7584, 0.8778, 0.2232], ["H", 0.0417, 0.0378, 0.2858], ["H", 0.3827, 0.8455, 0.251], ["H", 0.7923, 0.6661, 0.9139], ["H", 0.6016, 0.7544, 0.9164], ["H", 0.2184, 0.8279, 0.9037], ["H", 0.6004, 0.4128, 0.8542]]}, "structure_after_r2scan": {"lattice_angstrom": [[11.424, 0.0, 0.0], [-5.712, 9.894, 0.0], [0.0, 0.0, 24.363]], "sites_fractional": [["W", 0.1528, 0.6825, 0.0797], ["Se", 0.8201, 0.3499, 0.0117], ["Se", 0.8205, 0.3511, 0.1489], ["W", 0.3203, 0.0174, 0.0799], ["Se", 0.9874, 0.6833, 0.0109], ["Se", 0.9875, 0.6837, 0.1486], ["W", 0.1541, 0.1831, 0.0802], ["Se", 0.8212, 0.852, 0.0123], ["Se", 0.821, 0.8495, 0.1477], ["W", 0.3198, 0.5161, 0.0805], ["Se", 0.9872, 0.1839, 0.0116], ["Se", 0.988, 0.1846, 0.1487], ["W", 0.4875, 0.8504, 0.0802], ["Se", 0.1537, 0.5161, 0.0113], ["Se", 0.1535, 0.5172, 0.149], ["W", 0.4873, 0.3502, 0.0802], ["Se", 0.1544, 0.0175, 0.0109], ["Se", 0.1541, 0.0167, 0.1489], ["W", 0.6528, 0.6824, 0.08], ["Se", 0.3204, 0.3501, 0.0116], ["Se", 0.3206, 0.3497, 0.1491], ["W", 0.8201, 0.0183, 0.0804], ["Se", 0.4856, 0.6824, 0.012], ["Se", 0.4871, 0.6833, 0.149], ["W", 0.6535, 0.1835, 0.0805], ["Se", 0.3206, 0.8503, 0.0115], ["Se", 0.3189, 0.8495, 0.1478], ["W", 0.8207, 0.5175, 0.0799], ["Se", 0.4876, 0.1839, 0.0116], ["Se", 0.4865, 0.1834, 0.1491], ["W", 0.9891, 0.8505, 0.0797], ["Se", 0.6535, 0.5166, 0.0112], ["Se", 0.6541, 0.5169, 0.1488], ["W", 0.9872, 0.3507, 0.0802], ["Se", 0.6536, 0.0176, 0.0117], ["Se", 0.6529, 0.0168, 0.1492], ["Y", 0.5271, 0.1645, 0.6433], ["O", 0.487, 0.9566, 0.4748], ["O", 0.6467, 0.8893, 0.4119], ["Y", 0.2339, 0.5662, 0.6327], ["O", 0.1309, 0.1254, 0.7416], ["O", 0.8232, 0.7917, 0.4655], ["Y", 0.7897, 0.9822, 0.622], ["O", 0.6602, 0.5225, 0.3967], ["O", 0.4513, 0.1247, 0.3253], ["Be", 0.7947, 0.2437, 0.3332], ["O", 0.9282, 0.6727, 0.6202], ["O", 0.4833, 0.3239, 0.6152], ["O", 0.311, 0.3477, 0.8282], ["O", 0.2237, 0.02, 0.8066], ["Be", 0.028, 0.2673, 0.5738], ["O", 0.3753, 0.4843, 0.6334], ["O", 0.1938, 0.7449, 0.6207], ["Y", 0.8619, 0.0259, 0.4635], ["O", 0.8918, 0.3393, 0.7611], ["Y", 0.0371, 0.5082, 0.342], ["Y", 0.6428, 0.1107, 0.529], ["O", 0.2508, 0.287, 0.4574], ["Be", 0.2683, 0.7862, 0.7249], ["Be", 0.6021, 0.1792, 0.3227], ["Be", 0.266, 0.3827, 0.4071], ["O", 0.3396, 0.0927, 0.5081], ["Be", 0.0632, 0.7246, 0.5919], ["Be", 0.2751, 0.8006, 0.3793], ["O", 0.4177, 0.9785, 0.5901], ["O", 0.4397, 0.9066, 0.3728], ["O", 0.2035, 0.0708, 0.3918], ["O", 0.1338, 0.3787, 0.7017], ["Be", 0.5039, 0.7814, 0.7101], ["Y", 0.6192, 0.6748, 0.4251], ["O", 0.1217, 0.4061, 0.4084], ["Be", 0.7109, 0.011, 0.7456], ["Y", 0.3743, 0.0517, 0.425], ["O", 0.4517, 0.9114, 0.2659], ["Y", 0.5056, 0.8287, 0.8217], ["O", 0.7146, 0.3261, 0.3408], ["O", 0.4088, 0.3699, 0.7169], ["O", 0.8626, 0.7436, 0.8892], ["O", 0.0568, 0.1235, 0.8466], ["O", 0.8183, 0.0954, 0.7038], ["O", 0.1008, 0.8028, 0.5365], ["Be", 0.0766, 0.7679, 0.3153], ["O", 0.3823, 0.693, 0.5709], ["O", 0.7932, 0.5886, 0.7657], ["Be", 0.8717, 0.7684, 0.6239], ["Y", 0.9963, 0.7316, 0.454], ["O", 0.5827, 0.3398, 0.8253], ["O", 0.9964, 0.8076, 0.3567], ["Y", 0.1678, 0.0172, 0.5571], ["O", 0.7111, 0.1414, 0.6146], ["Be", 0.1802, 0.6494, 0.8449], ["O", 0.793, 0.7888, 0.5775], ["Be", 0.4839, 0.4345, 0.6582], ["Be", 0.0983, 0.0391, 0.804], ["O", 0.1952, 0.5994, 0.4811], ["Be", 0.254, 0.9006, 0.8111], ["Y", 0.7201, 0.3737, 0.7527], ["O", 0.0185, 0.2426, 0.5121], ["O", 0.2479, 0.6497, 0.3679], ["O", 0.1117, 0.0509, 0.3009], ["Y", 0.3114, 0.5, 0.7676], ["O", 0.2278, 0.8749, 0.3255], ["Y", 0.9993, 0.4234, 0.4944], ["O", 0.7001, 0.7412, 0.3315], ["O", 0.795, 0.2391, 0.4625], ["Y", 0.8581, 0.9312, 0.8618], ["O", 0.3426, 0.931, 0.696], ["O", 0.4581, 0.6611, 0.3067], ["Be", 0.146, 0.2241, 0.5077], ["Y", 0.7991, 0.6099, 0.3279], ["Be", 0.1614, 0.1631, 0.3493], ["O", 0.5589, 0.9337, 0.7365], ["O", 0.9617, 0.8895, 0.7946], ["O", 0.095, 0.3597, 0.8195], ["Be", 0.4647, 0.0053, 0.7452], ["O", 0.228, 0.2425, 0.5619], ["Be", 0.7575, 0.7246, 0.5205], ["Be", 0.0258, 0.2715, 0.3779], ["Y", 0.8937, 0.2952, 0.6617], ["O", 0.6367, 0.5649, 0.6528], ["O", 0.3314, 0.6942, 0.7096], ["Y", 0.103, 0.9262, 0.7109], ["O", 0.1503, 0.7796, 0.7612], ["Be", 0.3632, 0.6165, 0.3543], ["O", 0.6821, 0.1055, 0.3158], ["O", 0.7441, 0.3669, 0.6627], ["O", 0.3783, 0.5522, 0.4102], ["Y", 0.4812, 0.3373, 0.3463], ["Be", 0.5727, 0.6253, 0.3017], ["Y", 0.7354, 0.4816, 0.591], ["O", 0.9937, 0.6315, 0.288], ["Y", 0.305, 0.8031, 0.5227], ["O", 0.8239, 0.9928, 0.2684], ["Be", 0.0021, 0.4187, 0.8062], ["O", 0.5007, 0.2733, 0.4305], ["O", 0.6106, 0.7996, 0.6633], ["O", 0.9431, 0.2917, 0.3327], ["O", 0.7407, 0.9853, 0.5342], ["O", 0.4044, 0.9446, 0.8043], ["O", 0.1843, 0.791, 0.8651], ["Be", 0.1635, 0.2828, 0.8442], ["Be", 0.5301, 0.9167, 0.4231], ["O", 0.2074, 0.0532, 0.6438], ["O", 0.8942, 0.8563, 0.6752], ["O", 0.064, 0.0537, 0.4877], ["O", 0.0286, 0.5472, 0.8349], ["Y", 0.4321, 0.3083, 0.5184], ["O", 0.9939, 0.1702, 0.6213], ["Y", 0.6131, 0.8897, 0.3196], ["O", 0.0344, 0.408, 0.5887], ["Y", 0.71, 0.7017, 0.7217], ["Be", 0.3881, 0.9639, 0.3123], ["Y", 0.2192, 0.255, 0.6556], ["O", 0.7683, 0.9999, 0.8016], ["Y", 0.5431, 0.6594, 0.5925], ["O", 0.8761, 0.5339, 0.5098], ["Be", 0.1417, 0.1311, 0.434], ["Be", 0.324, 0.8857, 0.6348], ["O", 0.2161, 0.8281, 0.4336], ["O", 0.031, 0.1434, 0.3908], ["O", 0.5888, 0.5038, 0.2876], ["O", 0.5288, 0.1694, 0.7347], ["O", 0.6291, 0.3047, 0.5334], ["Be", 0.2366, 0.5599, 0.4275], ["O", 0.6138, 0.5892, 0.5168], ["O", 0.9273, 0.5448, 0.4023], ["O", 0.3082, 0.6472, 0.8318], ["O", 0.5301, 0.6919, 0.7624], ["Y", 0.3817, 0.229, 0.7835], ["O", 0.2781, 0.3169, 0.3503], ["Y", 0.9798, 0.1836, 0.7641], ["Y", 0.7238, 0.3875, 0.4445], ["O", 0.6417, 0.8379, 0.8922], ["Y", 0.9631, 0.6972, 0.8187], ["Be", 0.1258, 0.9546, 0.3481], ["H", 0.8406, 0.0783, 0.2532], ["H", 0.8314, 0.942, 0.2381], ["H", 0.0181, 0.0174, 0.2923], ["H", 0.3826, 0.8231, 0.2542], ["H", 0.8122, 0.6851, 0.919], ["H", 0.6027, 0.7691, 0.92], ["H", 0.2187, 0.8298, 0.9006], ["H", 0.5945, 0.4135, 0.8481]]}, "definitions": "The barrier for holes is the channel's valence edge less the insulator's, and that for electrons is the insulator's conduction edge less the channel's. By our own rule, the glass's valence edge passes over one filled level for every 20 anions, which in oxides usually puts it 0.2 to 0.7 eV under the highest, and with nitrogen can put it further. Its conduction edge passes over up to as many empty levels that are spread over fewer than ten atoms.", "run_times": ["r²SCAN and HSE06 on the channel in our DFT code, 2 runs (3 to 12 atoms): 24 to 45 s each on 16 vCPUs (AMD EPYC, Intel Xeon).", "melt, quench and vibrations of the glass with PET-MAD, 6 runs (117 atoms): 1,626 to 2,444 s each on 4 vCPUs (AMD EPYC).", "r²SCAN relaxation of the glass in our DFT code, 6 runs (117 atoms): 111 to 686 s each on 16 vCPUs (AMD EPYC, Intel Xeon).", "levels of the glass in our DFT code, once with HSE06 and twice with dielectric-dependent PBE0, 6 runs (117 atoms): 167 to 436 s each on 16 vCPUs (AMD EPYC, Intel Xeon).", "melt and quench of the film with PET-MAD, 16 runs (147 atoms): 973 to 2,232 s each on 4 vCPUs (AMD EPYC, Intel Xeon).", "relaxation of the sheet on the film with PET-MAD and D3, 16 runs (183 atoms): 476 to 751 s each on 4 vCPUs (AMD EPYC).", "r²SCAN+rVV10 relaxation of the stack in our DFT code, 16 runs (183 atoms): 81 to 248 s each on 16 vCPUs (AMD EPYC, Intel Xeon)."]}